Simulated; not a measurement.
{"formula": "FrBa2Nb3O10", "space_group": "P4/mmm", "property": "relaxed structure and formation energy", "method": {"name": "r²SCAN", "program": "dft", "known_error": "On oxides and halides in our tests, it missed measured formation enthalpies by 0.07 eV per atom and volumes by 1% on average."}, "notes": ["A learned potential took the relaxation's first steps, and DFT finished it. No distortion of lower symmetry was looked for, except any that an order of spins or orbitals brings, so the crystal may be unstable against one.", "The values with spin–orbit coupling rest on a further run, with no atom moved. All the others leave it out.", "The hull is built from a list of measured and predicted phases of these elements, in the same method. Most of those were relaxed by a learned potential and then loosely by DFT, which in a few left the potential's cell as it was.", "A label such as Nb1 counts that element's sites, in the structure's order.", "Our list of phases has no other structure of this formula, so none was compared.", "Nearly all the compounds of Fr from which the hull is built are copies of like elements' compounds, so a missing competing phase is likelier than usual.", "Francium has no stable isotope, so this crystal is radioactive.", "The gap in r²SCAN is typically 20 to 30% too narrow, by our tests."], "structure": {"cell": {"a": 3.982, "c": 15.875}, "sites": [["Fr", "1a", 0, 0, 0], ["Ba", "2g", 0, 0, 0.3578], ["Nb", "1d", 0.5, 0.5, 0.5], ["Nb", "2h", 0.5, 0.5, 0.2126], ["O", "2e", 0, 0.5, 0.5], ["O", "2h", 0.5, 0.5, 0.1022], ["O", "2h", 0.5, 0.5, 0.3763], ["O", "4i", 0, 0.5, 0.237]], "relaxed_in": "r²SCAN", "before_relaxation": {"source": "a guess, made by putting other elements into another crystal's structure, with its cell estimated from like compounds, by learned potentials and a fit to DFT's volumes", "space_group": "P4/mmm", "cell": {"a": 3.984, "c": 15.95}, "sites": [["Fr", "1a", 0, 0, 0], ["Ba", "2g", 0, 0, 0.3572], ["Nb", "1d", 0.5, 0.5, 0.5], ["Nb", "2h", 0.5, 0.5, 0.2099], ["O", "2e", 0, 0.5, 0.5], ["O", "2h", 0.5, 0.5, 0.0994], ["O", "2h", 0.5, 0.5, 0.3759], ["O", "4i", 0, 0.5, 0.2354]]}}, "values": {"formation_energy_eV_per_atom": -3.042, "energy_above_hull_meV_per_atom": 0, "band_gap_eV": 1.87, "gap_is_direct": false, "least_direct_gap_eV": 2.29, "density_g_per_cm3": 6.18, "volume_Å3_per_atom": 15.74, "magnetic_order": "none", "formation_energy_with_spin_orbit_eV_per_atom": -3.042, "band_gap_with_spin_orbit_eV": 1.87, "least_direct_gap_with_spin_orbit_eV": 2.23, "dimensions_of_bonding": 3, "is_polar": false, "nearest_neighbours_Å": {"Nb–O": 1.75, "Ba–O": 2.76, "Fr–O": 3.25}, "neighbours": {"Fr": "8 O at 3.25 Å [FrO₈ cube]", "Ba": "12 O (4 at 2.76, 4 at 2.83 and 4 at 3.01 Å) [BaO₁₂ cuboctahedron]", "Nb1": "6 O (2 at 1.96 and 4 at 1.99 Å) [NbO₆ octahedron]", "Nb2": "6 O (1 at 1.75, 4 at 2.03 and 1 at 2.60 Å)", "O1": "2 Nb at 1.99 Å (180° apart) and 4 Ba at 3.01 Å", "O2": "1 Nb at 1.75 Å and 4 Fr at 3.25 Å", "O3": "2 Nb at 1.96 and 2.60 Å and 4 Ba at 2.83 Å", "O4": "2 Nb at 2.03 Å (158° apart) and 2 Ba at 2.76 Å"}, "shortest_distances_of_other_pairs_Å": {"Ba–Nb": 3.61, "Fr–Fr": 3.98, "Ba–Ba": 3.98, "Nb–Nb": 3.98}, "lowest_mixture_of_other_formulas": [{"formula": "Ba5Nb4O15", "space_group": "P-3m1", "share_of_atoms": 0.5, "formation_energy_eV_per_atom": -3.21, "structure_is_from": "the Materials Project"}, {"formula": "FrNbO3", "space_group": "P2_1/c", "share_of_atoms": 0.312, "formation_energy_eV_per_atom": -2.693, "structure_is_by_analogy": true}, {"formula": "BaNb2O6", "space_group": "P2_1/c", "share_of_atoms": 0.188, "formation_energy_eV_per_atom": -3.121, "structure_is_from": "the Materials Project"}], "energy_above_that_mixture_meV_per_atom": -10}, "notes_on_the_results": {"notes": ["Through its 12 O, Ba shares faces with 5 Ba and 8 Nb, and corners with 8 Ba. Through its 6 O, Nb1 shares faces with 8 Ba, and corners with 6 Nb (Nb–O–Nb 180°). Through its 6 O, Nb2 shares faces with 4 Ba, and corners with 5 Nb (Nb–O–Nb 158 to 180°). That count leaves out Fr.", "The formation energy is relative to bcc Fr (a calculated form, as the solid has never been made), bcc Ba, bcc Nb and O₂ molecules.", "The relaxed crystal is itself among the listed phases, one built by analogy with a form of CsBa₂Nb₃O₁₀.", "No moments survive from a start with parallel spins.", "The band gap is indirect, from M to Z. The least direct gap lies at Γ."]}, "run_times": {"relaxation_and_ground_state": ["The learned potential PET-MAD, first guess at the structure, which DFT may not use (16 atoms): 9 s on 4 vCPUs (AMD EPYC).", "r²SCAN single point, 3 runs (16 atoms): from 9 s (32 k-points) to 27 s (32 k-points, spin-polarised) on 4 vCPUs (AMD EPYC), summing to 54 s.", "r²SCAN relaxation (16 atoms, 32 k-points, 8 steps): 54 s on 4 vCPUs (AMD EPYC).", "r²SCAN single point with band energies, 2 runs (16 atoms, 32 k-points): 13 s (bands at 9 k-points) and 15 s (bands at 41 k-points) on 4 vCPUs.", "r²SCAN+SOC single point with band energies (16 atoms, 32 k-points, bands at 11 k-points): 34 s on 16 vCPUs (AMD EPYC).", "Together these used 19 vCPU-minutes."]}}